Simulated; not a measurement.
{"material": "amorphous Mg₀.₆La₀.₄O₁.₂ on monolayer MoS₂", "family": "amorphous insulators on monolayer channels", "design": {"channel": "MoS2", "host": "Mg", "guest": "La", "share": 0.4, "nitrogen": 0}, "what": "one cell of amorphous Mg₀.₆La₀.₄O₁.₂", "formula": "La20Mg30O60", "method": "Quenched from the melt with the learned potential PET-MAD, which also gave the vibrations, and relaxed with its cell in r²SCAN (our DFT code). The gap with vibrations is from one snapshot, so its difference from the gap at rest is noisy. A gap is at Γ. It passes over one filled level for every 20 anions, and up to as many empty ones that are spread over fewer than ten atoms. The optical permittivity is from r²SCAN in VASP.", "check_against_measurements": {"summary": "This method failed its check, against 20 barriers for holes by photoemission on MoS₂ and WS₂ of one or more layers. A change of insulator was 1.31 eV off (root mean square), where 0.5 was allowed and predicting no change gives 1.28. The values were 1.0 eV off, and the worst, one each of TiO₂ and ZnO, 2.5 eV. Three changes of channel on silica were 0.95 eV off, against 0.57. Six conduction edges by internal photoemission were from 0.4 eV too low to 1.4 eV too high. These figures are from before hydrogen was tethered to the anions in the melt. The channel's gap, which the barrier for electrons subtracts, is unchecked, as are the density, the permittivity and the bonds.", "properties": {}}, "caveats": ["By our own rule, a cell is partly crystallised if its cations' strongest Bragg peak is over half a perfect crystal's. Glassy ones have 0.15 to 0.4 of it, and some lie between.", "The hybrid's gaps of these glasses can miss those of real films by about 2 eV either way. Silica's is 9.9 eV against a measured 8.9 (Afanas'ev and Stesmans, 2000)."], "quench_ps": 13.8, "partly_crystallised": false, "density_g_cm3": 4.59, "optical_permittivity_zz": 3.546, "gap_ev": {"r2scan": 3.514, "hse06": 4.46, "dielectric_dependent_pbe0": 5.468, "dielectric_dependent_pbe0_with_vibrations": 5.318}, "cations": {"La": {"anions_around": 6.25, "median_bond_angstrom": 2.459}, "Mg": {"anions_around": 4.333, "median_bond_angstrom": 2.004}}, "largest_force_left_ev_angstrom": 0.04, "structure_from_learned_potential": {"lattice_angstrom": [[11.818, 0.0, 0.0], [0.0, 11.818, 0.0], [0.0, 0.0, 11.818]], "sites_fractional": [["La", 0.9595, 0.9466, 0.7633], ["O", 0.6484, 0.7396, 0.4697], ["O", 0.6462, 0.2886, 0.3302], ["Mg", 0.5862, 0.2388, 0.6843], ["O", 0.0568, 0.3216, 0.9367], ["Mg", 0.5893, 0.5647, 0.2087], ["O", 0.8717, 0.4655, 0.4209], ["O", 0.8867, 0.2624, 0.2431], ["Mg", 0.9385, 0.5276, 0.5616], ["O", 0.6356, 0.1021, 0.7649], ["Mg", 0.4855, 0.9923, 0.4066], ["O", 0.5809, 0.5227, 0.6496], ["Mg", 0.75, 0.3581, 0.2116], ["Mg", 0.4138, 0.7036, 0.361], ["O", 0.5857, 0.3521, 0.8062], ["La", 0.6726, 0.8455, 0.2899], ["Mg", 0.7152, 0.931, 0.0366], ["Mg", 0.2792, 0.505, 0.8913], ["Mg", 0.2117, 0.3201, 0.0089], ["O", 0.2988, 0.7557, 0.9759], ["Mg", 0.9018, 0.1128, 0.1636], ["O", 0.9646, 0.4545, 0.7105], ["O", 0.4478, 0.2861, 0.5962], ["Mg", 0.4478, 0.4275, 0.7129], ["O", 0.7024, 0.643, 0.853], ["La", 0.1291, 0.6551, 0.0831], ["O", 0.3218, 0.7235, 0.4914], ["La", 0.7193, 0.1955, 0.9233], ["O", 0.3063, 0.9774, 0.7949], ["Mg", 0.1504, 0.4785, 0.6648], ["O", 0.2339, 0.4829, 0.0529], ["O", 0.5991, 0.857, 0.9303], ["Mg", 0.7199, 0.8094, 0.8258], ["La", 0.4891, 0.3609, 0.9825], ["Mg", 0.2296, 0.9055, 0.9321], ["O", 0.9781, 0.2281, 0.477], ["La", 0.7922, 0.1649, 0.4057], ["La", 0.5798, 0.1389, 0.1877], ["O", 0.0723, 0.8388, 0.161], ["O", 0.0494, 0.5606, 0.2566], ["O", 0.3417, 0.2632, 0.1351], ["Mg", 0.1465, 0.9941, 0.1533], ["La", 0.0535, 0.0462, 0.4284], ["O", 0.219, 0.1589, 0.9555], ["O", 0.4693, 0.8505, 0.3185], ["Mg", 0.0174, 0.4702, 0.8849], ["La", 0.1396, 0.6925, 0.3994], ["O", 0.663, 0.3093, 0.075], ["O", 0.8729, 0.0178, 0.5854], ["O", 0.6952, 0.875, 0.6767], ["La", 0.0365, 0.3701, 0.3514], ["La", 0.7768, 0.6529, 0.0436], ["O", 0.3236, 0.3472, 0.8644], ["La", 0.5045, 0.9771, 0.8217], ["O", 0.8286, 0.8294, 0.1241], ["O", 0.8327, 0.9021, 0.9056], ["La", 0.3365, 0.4711, 0.231], ["O", 0.2949, 0.9691, 0.0775], ["O", 0.4722, 0.9577, 0.5688], ["O", 0.1648, 0.0985, 0.2816], ["O", 0.0635, 0.1145, 0.7801], ["Mg", 0.7092, 0.0392, 0.6295], ["Mg", 0.3497, 0.6387, 0.6254], ["O", 0.2416, 0.7363, 0.7146], ["Mg", 0.0575, 0.1593, 0.9442], ["O", 0.7543, 0.5292, 0.2124], ["Mg", 0.5629, 0.8199, 0.5891], ["O", 0.2502, 0.3397, 0.373], ["Mg", 0.964, 0.8893, 0.0213], ["La", 0.839, 0.79, 0.5482], ["O", 0.9098, 0.0085, 0.3023], ["Mg", 0.5351, 0.2326, 0.4528], ["Mg", 0.0943, 0.7129, 0.7862], ["O", 0.0121, 0.049, 0.057], ["O", 0.7993, 0.6011, 0.6012], ["Mg", 0.2957, 0.1993, 0.2895], ["O", 0.1684, 0.3034, 0.6392], ["La", 0.6574, 0.5394, 0.4718], ["La", 0.9735, 0.2564, 0.675], ["O", 0.6681, 0.1881, 0.5529], ["La", 0.7577, 0.4748, 0.756], ["O", 0.0929, 0.5401, 0.5137], ["La", 0.2883, 0.8868, 0.6051], ["O", 0.6483, 0.0272, 0.3639], ["O", 0.972, 0.77, 0.6867], ["O", 0.1275, 0.8801, 0.4872], ["O", 0.1427, 0.5564, 0.8205], ["Mg", 0.2979, 0.3475, 0.5346], ["O", 0.584, 0.9513, 0.1437], ["O", 0.4215, 0.5636, 0.8363], ["Mg", 0.8889, 0.5817, 0.3021], ["O", 0.4358, 0.1401, 0.3533], ["O", 0.6096, 0.7143, 0.1523], ["O", 0.9524, 0.5894, 0.9866], ["O", 0.3153, 0.484, 0.6257], ["Mg", 0.3481, 0.1201, 0.0414], ["O", 0.4686, 0.7546, 0.7093], ["O", 0.5001, 0.1356, 0.9733], ["La", 0.4362, 0.8199, 0.1143], ["O", 0.7598, 0.0872, 0.0821], ["O", 0.4839, 0.4937, 0.114], ["La", 0.2603, 0.1867, 0.7711], ["O", 0.8169, 0.2878, 0.7868], ["O", 0.5008, 0.5619, 0.3482], ["O", 0.077, 0.8434, 0.9004], ["Mg", 0.9358, 0.8526, 0.2491], ["O", 0.2853, 0.6676, 0.2498], ["Mg", 0.5564, 0.6314, 0.7757], ["Mg", 0.3559, 0.7183, 0.8318], ["O", 0.8989, 0.7383, 0.3613]]}, "structure_after_r2scan": {"lattice_angstrom": [[11.548, -0.2, -0.1], [-0.2, 11.867, -0.252], [-0.1, -0.252, 11.803]], "sites_fractional": [["La", 0.9125, 0.9385, 0.7762], ["O", 0.677, 0.7435, 0.4745], ["O", 0.6395, 0.3296, 0.3627], ["Mg", 0.5889, 0.262, 0.6984], ["O", 0.0451, 0.2978, 0.0659], ["Mg", 0.5766, 0.5695, 0.1916], ["O", 0.891, 0.4365, 0.3356], ["O", 0.8348, 0.2235, 0.2371], ["Mg", 0.9367, 0.4639, 0.4947], ["O", 0.6649, 0.1421, 0.7826], ["Mg", 0.4978, 0.0051, 0.4168], ["O", 0.5112, 0.5235, 0.6056], ["Mg", 0.7508, 0.3754, 0.2341], ["Mg", 0.4203, 0.7097, 0.354], ["O", 0.5752, 0.3951, 0.7946], ["La", 0.6814, 0.8561, 0.3013], ["Mg", 0.7067, 0.9295, 0.0356], ["Mg", 0.2492, 0.5052, 0.8597], ["Mg", 0.2109, 0.3155, 0.0039], ["O", 0.3022, 0.763, 0.9616], ["Mg", 0.8797, 0.0741, 0.1768], ["O", 0.9868, 0.4207, 0.6456], ["O", 0.4266, 0.2706, 0.6131], ["Mg", 0.411, 0.416, 0.7083], ["O", 0.7083, 0.6301, 0.8464], ["La", 0.1542, 0.6718, 0.0733], ["O", 0.3265, 0.7023, 0.4861], ["La", 0.7758, 0.2315, 0.9372], ["O", 0.3167, 0.9646, 0.7883], ["Mg", 0.121, 0.5315, 0.6445], ["O", 0.1909, 0.481, 0.0154], ["O", 0.5745, 0.8641, 0.9369], ["Mg", 0.6755, 0.7895, 0.8203], ["La", 0.4925, 0.3616, 0.9711], ["Mg", 0.2357, 0.9127, 0.9276], ["O", 0.9918, 0.256, 0.4579], ["La", 0.8002, 0.1848, 0.4255], ["La", 0.6047, 0.1509, 0.1976], ["O", 0.0865, 0.8322, 0.1754], ["O", 0.1039, 0.5313, 0.2486], ["O", 0.3291, 0.2684, 0.1266], ["Mg", 0.1513, 0.9902, 0.1686], ["La", 0.0699, 0.0603, 0.4513], ["O", 0.1973, 0.1563, 0.932], ["O", 0.4765, 0.8601, 0.3318], ["Mg", 0.0112, 0.4445, 0.9978], ["La", 0.1438, 0.6963, 0.3756], ["O", 0.6545, 0.3084, 0.0856], ["O", 0.886, 0.0772, 0.6032], ["O", 0.7149, 0.9062, 0.6986], ["La", 0.0445, 0.3226, 0.2763], ["La", 0.7662, 0.6689, 0.0436], ["O", 0.3075, 0.348, 0.8511], ["La", 0.5243, 0.9944, 0.8152], ["O", 0.8266, 0.8522, 0.1406], ["O", 0.8171, 0.8536, 0.9199], ["La", 0.3179, 0.4756, 0.2277], ["O", 0.2934, 0.9803, 0.0783], ["O", 0.4939, 0.9606, 0.5797], ["O", 0.1642, 0.1077, 0.29], ["O", 0.9414, 0.1297, 0.8493], ["Mg", 0.7161, 0.0656, 0.6389], ["Mg", 0.3612, 0.6065, 0.6148], ["O", 0.255, 0.72, 0.7082], ["Mg", 0.0408, 0.1476, 0.984], ["O", 0.7418, 0.5375, 0.1922], ["Mg", 0.5942, 0.8261, 0.5951], ["O", 0.2531, 0.3376, 0.3666], ["Mg", 0.9625, 0.8805, 0.0281], ["La", 0.8814, 0.7295, 0.5269], ["O", 0.9119, 0.0012, 0.329], ["Mg", 0.5279, 0.247, 0.466], ["Mg", 0.1055, 0.7331, 0.7884], ["O", 0.0107, 0.0315, 0.0863], ["O", 0.8083, 0.5518, 0.5713], ["Mg", 0.3054, 0.2015, 0.2847], ["O", 0.1701, 0.1849, 0.612], ["La", 0.6337, 0.5244, 0.4619], ["La", 0.9883, 0.2401, 0.6875], ["O", 0.6603, 0.2048, 0.5644], ["La", 0.8824, 0.5436, 0.7691], ["O", 0.0476, 0.5987, 0.5127], ["La", 0.3019, 0.8683, 0.5986], ["O", 0.6606, 0.0407, 0.372], ["O", 0.9536, 0.7486, 0.7099], ["O", 0.1297, 0.8781, 0.4892], ["O", 0.096, 0.5711, 0.8134], ["Mg", 0.2626, 0.3171, 0.5322], ["O", 0.5871, 0.9658, 0.1526], ["O", 0.4029, 0.5609, 0.8108], ["Mg", 0.9199, 0.5681, 0.2403], ["O", 0.4445, 0.146, 0.3537], ["O", 0.6045, 0.7246, 0.1521], ["O", 0.951, 0.592, 0.0627], ["O", 0.2661, 0.4603, 0.6237], ["Mg", 0.3323, 0.1275, 0.0298], ["O", 0.5201, 0.7537, 0.7237], ["O", 0.4555, 0.1518, 0.9226], ["La", 0.4371, 0.8331, 0.1155], ["O", 0.7594, 0.0855, 0.0546], ["O", 0.4582, 0.4998, 0.0955], ["La", 0.2988, 0.1681, 0.7648], ["O", 0.8968, 0.3868, 0.8776], ["O", 0.4895, 0.5638, 0.3304], ["O", 0.0755, 0.8553, 0.9033], ["Mg", 0.9472, 0.8543, 0.2586], ["O", 0.3021, 0.6863, 0.2257], ["Mg", 0.569, 0.5682, 0.7636], ["Mg", 0.3866, 0.7227, 0.8259], ["O", 0.927, 0.7153, 0.334]]}, "run_times": ["r²SCAN and HSE06 on the channel in our DFT code, 2 runs (3 to 12 atoms): 8 to 30 s each on 16 vCPUs (AMD EPYC, Intel Xeon).", "melt, quench and vibrations of the glass with PET-MAD, 6 runs (110 atoms): 2,169 to 2,348 s each on 4 vCPUs (AMD EPYC).", "r²SCAN relaxation of the glass in our DFT code, 6 runs (110 atoms): 108 to 551 s each on 16 vCPUs (AMD EPYC).", "levels of the glass in our DFT code, once with HSE06 and twice with dielectric-dependent PBE0, 6 runs (110 atoms): 311 to 497 s each on 16 vCPUs (AMD EPYC).", "melt and quench of the film with PET-MAD, 16 runs (133 atoms): 768 to 2,721 s each on 4 vCPUs (AMD EPYC, Intel Xeon).", "relaxation of the sheet on the film with PET-MAD and D3, 16 runs (169 atoms): 259 to 857 s each on 4 vCPUs (AMD EPYC, Intel Xeon).", "r²SCAN+rVV10 relaxation of the stack in our DFT code, 16 runs (169 atoms): 80 to 221 s each on 16 vCPUs (AMD EPYC, Intel Xeon)."]}